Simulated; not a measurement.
{"formula": "SrNi2Cu", "space_group": "R-3m", "property": "magnetic ground state among collinear orders", "method": {"name": "r²SCAN", "program": "dft", "known_error": "On metals of V to Ni other than oxides and halides in our tests, it told rightly whether a magnet has a net moment or is an antiferromagnet in 82 of 96, made strong magnets' net moments 14% too large on average, and gave moments to 13 of 22 that have no magnetic order. Its competing phases and elements may have used any of our builds. Put on one zero, their energies agreed within 0.13 meV per atom in nine of ten, but about one magnetic run in fifty ended in another state."}, "notes": ["The moments are spins alone, and a site's is that within a sphere whose radius is about 0.4 of its atom's shortest bond.", "Moments that are too large can reverse the polarisation's sign, as they do in iron.", "In our tests r²SCAN made most magnetic metals' net moments too large, a few by over half. A weak moment can be several times too large, and even a large one may not be real."], "caution": "Some of these results are doubtful; see the notes after them.", "values": {"magnetic_order": "ferromagnetic", "kind_of_order_is_decided_in_this_method": false, "net_moment_μB_per_formula_unit": 0.3, "magnetisation_T": 0.046, "site_moments_μB": {"Ni": 0.18}, "spin_polarisation_at_fermi_level_percent": -37, "list_of_orders": [{"order": "parallel spins", "energy_meV_per_magnetic_atom": 0}, {"order": "spins opposed in all of the Ni–Ni pairs at 5.19 Å", "energy_meV_per_magnetic_atom": 0.2}, {"order": "no moments", "energy_meV_per_magnetic_atom": 0.4}]}, "structure": {"cell": {"a": 4.101, "c": 15.304}, "sites": [["Sr", "3a", 0, 0, 0], ["Ni", "6c", 0, 0, 0.1823], ["Cu", "3b", 0, 0, 0.5]], "relaxed_in": "r²SCAN", "starting_structure": "a calculated one from the Alexandria database"}, "ground_state": {"method": "r²SCAN", "program": "dft", "energy_above_hull_meV_per_atom": 25}, "notes_on_the_results": {"notes": ["By their coarse meshes of k-points, the list's energies can be several meV off.", "The polarisation is averaged over about 0.1 eV, and is negative since it favours the minority spin.", "Another structure of this formula, one from Alexandria in space group R3m, lies 10 meV per atom below the crystal.", "The magnetic order is undecided, since the lowest states are too close to rank with confidence. The values are for one of them. DFT often gives a metal weak moments that the real one lacks, so this one's may not be real.", "This is the lowest state found from nine collinear starts. The list's distances and energies, per Ni, are from rougher runs with fewer k-points, on the structure relaxed from parallel spins. With the full k-points, and relaxed only where that promised a gain, the best other state lies 0.1 meV per Ni higher."]}}